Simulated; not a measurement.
{"material": "amorphous SiO₂/largely crystalline HfO₂ with an oxide layer of 50% Al and 50% Eu", "family": "dipole layers between amorphous silica and largely crystalline hafnia", "design": {"dopant": "Eu", "codopant": "Al", "share": 50}, "added_cations_1e14_per_cm2": {"Al": 3.63, "Eu": 3.63}, "method": "Learned potentials made this structure. NEP89 quenched the two films, and PET-MAD relaxed them, and then, with every mass set to 25 u, melted the middle of the stack at 5000 K, held it at 3200 K for 4.5 ps, cooled it to 1400 K in 9 ps and then to 100 K, and relaxed it. r²SCAN in VASP at 420 eV (PAW, Γ point, dipole correction) then relaxed it for up to 12 steps, towards 0.12 eV/Å. Atoms tagged 0 stayed where the potentials put them, and those tagged 2 moved as one body. A threshold shift is the vacuum step of a blank, which is the same stack with a layer of HfO₂, less this stack's. The learned potential is poor for open 4f shells, so it melted Y in place of Eu, and only the DFT relaxation tells the two apart. There Eu is trivalent, with its 4f electrons held in the core, so their levels are left out of the gap. Our DFT code has no PAW file of Eu, Gd or Yb with 4f in the core, so VASP calculated these cells. The undoped ones are our DFT code's.", "check_against_measurements": "This method missed its check: for six elements, differences between mean shifts were 0.32 V off, where 0.25 was allowed and predicting no change gives 0.44. That supports a large change's direction, and not its size. The other quantities are unchecked. Measured with Al alone, in other stacks: +40 mV for each 10¹⁴/cm² (Suarez-Segovia et al., IEEE Electron Device Letters), and +0.12 V for 0.56 nm of its oxide (Zheng et al., IEEE Transactions on Electron Devices, 2022). No measured shift was compared for Eu.", "limits": "There is no silicon channel, gate metal or fixed charge, and the layer was put at the interface by hand. The potentials have no explicit long-range electrostatics. PET-MAD's energies favour large dipoles more than r²SCAN's do, so it probably exaggerates differences between layers. The slab's free faces can set its gap. The melt's height is fixed by an assumed volume for each oxide, which the added thickness mostly repeats.", "note": "This is one small glass. Its step scatters from glass to glass by 0.6 to 1.2 V, depending on the layer, so only the mean of many is a prediction. A state's shares are of its weight inside VASP's PAW spheres, and another division would give other shares.", "zero_of_the_shifts": "The blank only adds HfO₂ to HfO₂, which should shift nothing, yet its vacuum step lies 0.26 ± 0.05 V from that of the stack with no layer, for an unknown cause. So the zero of these shifts is unsure by about that much, and those from the blank were mostly more negative than the measured ones. This layer's mean shift is negative from the blank and positive from the stack with no layer, so the calculation doesn't show which way it moves a threshold.", "threshold_shift_of_all_cells_V": {"mean": -0.202, "standard_error": 0.072, "cells": 128, "mean_from_the_stack_with_no_layer": 0.062}, "r2SCAN": {"vacuum_step_hafnia_less_silica_eV": -1.029, "slab_gap_eV": 4.426, "highest_filled_state_shares": {"O": 0.94, "Si": 0.0, "Hf": 0.06, "Al": 0.0, "Eu": 0.01}, "lowest_empty_state_shares": {"O": 0.15, "Si": 0.0, "Hf": 0.85, "Al": 0.0, "Eu": 0.01}, "threshold_shift_V": -0.247, "largest_force_left_eV_per_angstrom": 0.102, "dopants": {"Al": {"effective_coordination_number": 4.21, "oxygen_bond_angstrom": 1.784, "share_of_its_oxygens_on_Si": 0.4, "share_of_its_oxygens_on_Hf": 0.47}, "Eu": {"effective_coordination_number": 5.09, "oxygen_bond_angstrom": 2.32, "share_of_its_oxygens_on_Si": 0.68, "share_of_its_oxygens_on_Hf": 0.21}}, "Si_O_Si_bridges": 41, "oxygens_on_one_Si": 14, "O_O_bonds": 0}, "structure_from_the_learned_potentials": {"cell_angstrom": [10.5, 10.5, 29.0], "elements": "O O O O O O Si O Si Si Si O O O O O Si Si Si O O O O O O Si Si Si O O O Si O O O O Si O O O O Si O O O O Si Si O O Si Si O O Si O O O O O Si Si Si Si O O O Si O O O Si O O Hf O O Hf Hf Hf O O O Hf O O O O Hf O O O Hf O O Hf O O O O Hf O Hf O O Hf O O O O O O Hf Hf Hf O Hf Hf O O O Hf Hf O Hf O O O Hf O Hf O O O O O O O O Hf Hf O O Hf Al O Eu O O O O O O Eu O Al O O O Eu Al O Al Eu", "tags": "01000110010010111010110110011101111010000110111101110000110000011010101022221112112112212212212122211122122221112211111112221112121121212122221111111111111111111111", "positions_angstrom": [[2.609, 7.785, 8.298], [6.696, 6.745, 12.217], [5.663, 5.964, 8.515], [4.306, 8.141, 6.35], [8.296, 1.01, 6.187], [9.944, 10.203, 13.29], [6.432, 7.425, 16.042], [8.242, 5.737, 7.51], [5.286, 4.387, 8.449], [10.051, 4.437, 11.921], [10.488, 8.053, 6.464], [6.395, 3.799, 7.44], [4.065, 3.048, 12.012], [2.153, 3.563, 5.73], [5.224, 3.802, 9.93], [1.17, 9.658, 9.606], [3.931, 2.927, 10.404], [8.825, 5.439, 6.024], [1.269, 8.102, 9.151], [3.838, 4.085, 7.787], [4.166, 1.473, 9.673], [3.14, 6.571, 12.288], [0.274, 1.742, 6.02], [7.544, 10.159, 12.626], [4.959, 9.2, 12.603], [6.728, 1.001, 6.517], [0.624, 3.317, 6.264], [2.403, 0.826, 15.04], [8.995, 8.097, 11.768], [9.458, 0.016, 10.744], [6.477, 1.127, 8.145], [5.396, 0.48, 9.207], [0.743, 5.446, 12.539], [6.122, 0.073, 10.582], [5.556, 1.18, 12.987], [6.797, 8.0, 7.534], [0.993, 3.308, 9.412], [1.538, 8.068, 5.946], [9.853, 0.628, 8.215], [2.889, 5.972, 6.275], [6.051, 10.086, 6.093], [1.603, 6.772, 11.982], [0.833, 1.751, 9.845], [4.785, 4.361, 5.37], [7.076, 2.249, 19.674], [2.517, 3.583, 9.935], [4.527, 2.343, 13.398], [0.072, 0.355, 9.62], [9.567, 6.902, 5.726], [10.489, 4.132, 10.383], [8.973, 9.694, 12.056], [8.019, 6.832, 11.348], [9.976, 4.324, 5.694], [4.895, 9.647, 8.415], [7.15, 6.618, 8.328], [6.222, 2.207, 5.533], [3.432, 0.754, 16.265], [1.177, 7.166, 10.475], [7.487, 4.775, 5.261], [0.604, 3.731, 7.819], [3.409, 4.463, 6.253], [5.507, 8.925, 7.096], [6.265, 3.812, 5.819], [5.972, 10.327, 12.189], [1.139, 7.871, 13.151], [0.049, 7.833, 8.116], [5.567, 7.55, 17.44], [2.859, 7.511, 6.715], [7.824, 6.921, 9.755], [9.984, 9.557, 6.115], [5.625, 7.042, 14.718], [9.77, 0.587, 6.608], [8.867, 3.611, 21.725], [1.874, 8.862, 21.732], [7.117, 10.275, 22.21], [3.617, 1.216, 23.739], [0.033, 10.031, 20.079], [3.431, 0.704, 18.227], [1.991, 3.447, 19.613], [5.369, 2.362, 23.313], [5.371, 10.332, 18.148], [0.113, 2.249, 19.988], [3.622, 8.907, 23.69], [0.17, 0.878, 18.529], [7.512, 8.584, 15.891], [1.87, 6.14, 21.922], [7.12, 6.466, 23.734], [2.909, 6.624, 15.702], [7.119, 5.025, 22.209], [1.87, 3.612, 21.728], [8.713, 5.382, 11.792], [5.372, 3.609, 21.726], [3.618, 10.274, 22.214], [7.175, 5.943, 16.351], [8.869, 8.86, 21.728], [6.983, 6.003, 18.458], [0.12, 6.466, 23.736], [5.367, 0.888, 21.924], [7.119, 1.217, 23.735], [9.001, 7.322, 17.902], [0.176, 5.988, 18.42], [2.06, 4.88, 18.176], [8.868, 2.363, 23.31], [3.62, 3.657, 23.684], [3.728, 7.586, 19.272], [1.871, 7.611, 23.314], [1.869, 0.889, 21.924], [0.118, 1.217, 23.737], [3.621, 6.464, 23.735], [1.771, 2.039, 18.1], [7.05, 7.554, 19.713], [3.634, 4.625, 20.197], [0.119, 10.276, 22.213], [3.619, 5.025, 22.208], [8.886, 8.665, 19.63], [0.082, 7.494, 19.923], [5.338, 3.523, 19.537], [3.404, 6.313, 17.618], [0.115, 4.731, 20.002], [5.932, 2.533, 17.456], [8.631, 4.736, 18.085], [5.37, 7.612, 23.31], [1.869, 2.362, 23.312], [0.118, 8.908, 23.688], [5.378, 8.843, 19.526], [3.603, 9.983, 20.056], [5.181, 5.094, 18.197], [8.869, 0.886, 21.922], [1.869, 8.572, 19.598], [5.367, 8.86, 21.725], [7.185, 0.938, 18.042], [7.245, 10.053, 19.93], [5.37, 6.137, 21.92], [1.615, 7.333, 17.953], [7.116, 8.908, 23.685], [1.77, 10.0, 18.189], [7.119, 3.659, 23.686], [7.089, 4.77, 20.082], [0.116, 3.659, 23.683], [0.119, 5.027, 22.21], [8.87, 7.612, 23.313], [8.87, 6.139, 21.922], [9.069, 9.901, 17.858], [8.844, 3.318, 19.617], [8.768, 4.997, 16.155], [10.5, 5.2, 16.53], [3.807, 7.925, 13.81], [9.002, 5.905, 14.579], [9.758, 3.21, 12.914], [2.351, 9.816, 14.357], [7.479, 1.121, 15.896], [0.793, 1.117, 15.279], [9.027, 1.981, 18.023], [9.318, 1.747, 14.512], [10.444, 8.44, 15.515], [0.677, 9.299, 14.155], [3.106, 1.886, 14.022], [5.465, 3.25, 14.428], [8.0, 3.588, 15.353], [0.667, 6.326, 14.852], [9.085, 8.595, 16.613], [3.803, 2.228, 19.506], [6.532, 2.629, 15.783], [7.041, 5.393, 13.809]]}, "structure_after_r2SCAN": {"cell_angstrom": [10.5, 10.5, 29.0], "elements": "O O O O O O Si O Si Si Si O O O O O Si Si Si O O O O O O Si Si Si O O O Si O O O O Si O O O O Si O O O O Si Si O O Si Si O O Si O O O O O Si Si Si Si O O O Si O O O Si O O Hf O O Hf Hf Hf O O O Hf O O O O Hf O O O Hf O O Hf O O O O Hf O Hf O O Hf O O O O O O Hf Hf Hf O Hf Hf O O O Hf Hf O Hf O O O Hf O Hf O O O O O O O O Hf Hf O O Hf Al O Eu O O O O O O Eu O Al O O O Eu Al O Al Eu", "tags": "01000110010010111010110110011101111010000110111101110000110000011010101022221112112112212212212122211122122221112211111112221112121121212122221111111111111111111111", "positions_angstrom": [[2.609, 7.785, 8.298], [6.624, 6.614, 12.094], [5.663, 5.964, 8.515], [4.306, 8.141, 6.35], [8.296, 1.01, 6.187], [10.03, 10.102, 13.227], [6.492, 7.307, 15.905], [8.242, 5.737, 7.51], [5.286, 4.387, 8.449], [10.031, 4.383, 11.86], [10.488, 8.053, 6.464], [6.395, 3.799, 7.44], [3.998, 3.083, 11.999], [2.153, 3.563, 5.73], [5.225, 3.782, 9.921], [1.181, 9.63, 9.617], [3.915, 2.928, 10.394], [8.825, 5.439, 6.024], [1.267, 8.083, 9.141], [3.838, 4.085, 7.787], [4.178, 1.456, 9.699], [3.214, 6.443, 12.078], [0.274, 1.742, 6.02], [7.632, 10.377, 12.636], [5.151, 9.157, 12.575], [6.728, 1.001, 6.517], [0.624, 3.317, 6.264], [2.388, 0.723, 14.968], [8.869, 8.12, 11.794], [9.476, 0.001, 10.713], [6.477, 1.127, 8.145], [5.41, 0.474, 9.211], [0.806, 5.315, 12.426], [6.193, 0.077, 10.555], [5.468, 1.195, 12.9], [6.797, 8.0, 7.534], [0.996, 3.28, 9.388], [1.538, 8.068, 5.946], [9.853, 0.628, 8.215], [2.889, 5.972, 6.275], [6.051, 10.086, 6.093], [1.664, 6.633, 11.854], [0.895, 1.716, 9.818], [4.785, 4.361, 5.37], [7.142, 2.058, 19.485], [2.512, 3.592, 9.906], [4.431, 2.328, 13.364], [0.097, 0.342, 9.604], [9.567, 6.902, 5.726], [10.437, 4.056, 10.324], [8.983, 9.712, 12.032], [7.983, 6.817, 11.312], [9.976, 4.324, 5.694], [4.895, 9.647, 8.415], [7.15, 6.618, 8.328], [6.222, 2.207, 5.533], [3.522, 0.619, 16.096], [1.141, 7.082, 10.401], [7.487, 4.775, 5.261], [0.604, 3.731, 7.819], [3.409, 4.463, 6.253], [5.507, 8.925, 7.096], [6.265, 3.812, 5.819], [6.045, 10.38, 12.167], [1.242, 7.741, 13.014], [0.049, 7.833, 8.116], [5.671, 7.452, 17.325], [2.859, 7.511, 6.715], [7.853, 6.961, 9.72], [9.984, 9.557, 6.115], [5.66, 6.917, 14.606], [9.77, 0.587, 6.608], [8.918, 3.402, 21.474], [1.925, 8.653, 21.481], [7.168, 10.067, 21.96], [3.668, 1.007, 23.488], [0.095, 9.85, 19.828], [3.5, 0.532, 18.058], [2.043, 3.243, 19.39], [5.42, 2.154, 23.062], [5.42, 10.162, 17.962], [0.164, 2.059, 19.721], [3.674, 8.698, 23.439], [0.233, 0.699, 18.26], [7.589, 8.44, 15.694], [1.921, 5.931, 21.672], [7.171, 6.258, 23.484], [3.017, 6.41, 15.577], [7.17, 4.816, 21.958], [1.921, 3.403, 21.477], [8.754, 5.4, 11.716], [5.423, 3.4, 21.475], [3.669, 10.066, 21.963], [7.216, 5.819, 16.197], [8.92, 8.651, 21.478], [7.035, 5.838, 18.288], [0.172, 6.257, 23.486], [5.419, 0.679, 21.674], [7.17, 1.008, 23.484], [9.057, 7.132, 17.701], [0.238, 5.802, 18.241], [2.086, 4.684, 17.976], [8.919, 2.154, 23.059], [3.671, 3.449, 23.433], [3.774, 7.405, 19.075], [1.922, 7.402, 23.064], [1.92, 0.681, 21.673], [0.17, 1.009, 23.486], [3.672, 6.256, 23.484], [1.855, 1.851, 17.903], [7.126, 7.378, 19.536], [3.683, 4.453, 19.942], [0.17, 10.068, 21.962], [3.67, 4.816, 21.958], [8.953, 8.485, 19.408], [0.13, 7.31, 19.711], [5.384, 3.338, 19.311], [3.458, 6.086, 17.486], [0.152, 4.532, 19.789], [5.891, 2.363, 17.368], [8.641, 4.557, 17.903], [5.421, 7.403, 23.06], [1.92, 2.154, 23.062], [0.169, 8.699, 23.437], [5.436, 8.639, 19.288], [3.654, 9.784, 19.826], [5.242, 4.94, 17.985], [8.92, 0.678, 21.671], [1.916, 8.399, 19.362], [5.418, 8.651, 21.475], [7.214, 0.752, 17.889], [7.309, 9.867, 19.684], [5.421, 5.928, 21.669], [1.666, 7.133, 17.759], [7.168, 8.7, 23.434], [1.846, 9.823, 17.961], [7.17, 3.451, 23.436], [7.117, 4.572, 19.863], [0.167, 3.45, 23.433], [0.17, 4.818, 21.959], [8.921, 7.403, 23.063], [8.921, 5.93, 21.672], [9.138, 9.719, 17.64], [8.897, 3.114, 19.388], [8.787, 4.828, 16.018], [10.524, 4.946, 16.396], [3.876, 7.831, 13.645], [9.046, 5.714, 14.452], [9.702, 3.161, 12.846], [2.353, 9.749, 14.216], [7.388, 0.971, 15.773], [0.798, 0.995, 15.33], [9.062, 1.792, 17.791], [9.277, 1.602, 14.456], [10.52, 8.244, 15.358], [0.733, 9.117, 14.017], [2.997, 1.853, 13.95], [5.372, 3.188, 14.418], [7.944, 3.431, 15.274], [0.788, 6.099, 14.742], [9.152, 8.404, 16.424], [3.845, 2.044, 19.343], [6.466, 2.492, 15.699], [7.025, 5.203, 13.692]]}, "run_times": ["melt and quench of 2 cells with the learned potential PET-MAD, 64 runs (164 atoms): 2,429 to 6,359 s each on 4 vCPUs (AMD EPYC, Intel Xeon).", "r²SCAN relaxation in VASP, 128 runs (164 atoms): 1,006 to 4,947 s each on 16 vCPUs (AMD EPYC, Intel Xeon).", "HSE06 single point in VASP, 4 runs (164 atoms): 1,212 to 1,855 s each on 16 vCPUs (AMD EPYC)."]}